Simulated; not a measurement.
{"formula": "LiCaSi2", "space_group": "Pnma", "property": "surface energy and work function", "of": {"face": "(1 0 0)", "termination": "half a plane of Li, with Ca at 1.07 Å beneath it as cut"}, "method": {"name": "r²SCAN on a slab", "program": "dft", "known_error": "In our r²SCAN tests, work functions were 0.2 eV too low on average and up to 0.7 (37 faces of 16 crystals), and five elements' mean surface energies within 21% of measurement; compounds' are untested."}, "notes": ["The surface stress is rough: in our test on one face of a metal, it went from 0.8 to 1.9 N/m with the mesh and the thickness.", "The cut leaves half of one plane on each side, and a face that ends in a whole plane can have very different values.", "The cut breaks 14.8 Ca–Si (3.08 to 3.27 Å), 14.8 Li–Si (2.68 to 2.72 Å), 9.9 Li–Ca (3.45 Å) and 4.9 Li–Li (3.05 Å) bonds per nm², for the two new faces together.", "The slab is bare and stoichiometric. A learned potential (PET-OMat) chose its cut and starting positions, from which r²SCAN relaxed it. A reconstruction may have been missed, and no other thickness was tried."], "values": {"surface_energy_J_per_m2": 0.86, "work_function_eV": 2.5, "tensile_surface_stress_averaged_over_directions_N_per_m": 0.0, "outer_atoms_move_out_from_slab_middle_A": {"Li": -0.15}}, "structure": {"cell": {"a": 7.953, "b": 3.802, "c": 10.638}, "sites": [["Li", "4c", 0.0011, 0.25, 0.1119], ["Ca", "4c", 0.3671, 0.25, 0.8641], ["Si", "4c", 0.2688, 0.25, 0.5685], ["Si", "4c", 0.3328, 0.25, 0.1734]], "relaxed_in": "r²SCAN", "starting_structure": "a measured one from the Crystallography Open Database", "slab": {"atoms": 32, "thickness_A": 15.9, "surface_cell": {"a": 3.8, "b": 10.64, "gamma": 90.0}}}, "ground_state": {"method": "r²SCAN", "program": "dft", "energy_above_hull_meV_per_atom": 0, "magnetic_order": "none"}, "notes_on_the_results": {"notes": ["Another cut of this face gives 0.93 J/m², as the mean of its two sides."]}, "run_times": {"this_property": ["The learned potential PET-OMat, first guess at the structure, which DFT may not use (16 atoms): 11 s on 4 vCPUs (Intel Xeon).", "The learned potential PET-OMat, screening and relaxations of candidate slabs, 3 runs (at most 112 atoms): from 39 s (1 face) to 4.3 min (14 faces) on 16 vCPUs (AMD EPYC), summing to 6.2 min.", "r²SCAN relaxation in a fixed cell, 5 runs (cell with vacuum): from 14 s (16 atoms, 50 k-points, 5 steps) to 46 s (32 atoms, 40 k-points, 5 steps) on 16 vCPUs (Intel Xeon), summing to 2.8 min.", "r²SCAN single point, 8 runs: from 9 s (16 atoms, 105 k-points, cell with vacuum) to 77 s (32 atoms, 90 k-points, cell with vacuum) on 16 vCPUs, summing to 4.4 min.", "Together these used 3.6 vCPU-hours.", "These runs were for 5 cuts of its faces together."]}}